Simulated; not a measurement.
{"formula": "AgZnCrF6", "space_group": "P-31c", "property": "orbital make-up of the electronic states", "method": {"name": "r²SCAN+U (U = 1 eV on Cr), with Löwdin's projections of the states", "program": "our DFT code", "known_error": "In our tests on eleven compounds of Cr to Ni, VASP's U, which acts on other orbitals than our DFT code's, gave the d states 1 to 9 points more of the valence edge, in one made the lowest empty state another band's, and moved the d states' centre up by up to 0.4 eV and the anion's p down by up to 0.6 in the five where those were compared, while another choice of orbitals often changes a share by 10 to 60% of itself."}, "notes": ["Our DFT code projects the states on free atoms' orbitals, made orthogonal by Löwdin's method, and our own script averages over energy, so counts and shares are approximate.", "A shell's centre is the mean energy of the middle 80% of its filled states, over all its element's atoms, and its marks are the means around their 10% and 90% points. Its count includes its share of the bonds, so a formally empty shell has one too.", "What a shell has below the lowest energy that is counted, as in the 2s bands of N, O and F, is left out, so its count can be short.", "In our tests against measurement (in arXiv:1505.05245 and arXiv:2007.11150), r²SCAN put the d states of Zn and Cd 1.6 to 3.2 eV too high.", "Energies are from the valence-band top, and states are counted down to −12 eV, or −17 for Zn 3d. A shell may have gaps between its marks, so its centre is a mean and needn't be a level. Weight in a distant band can pull a mark far out, and the centre too.", "The U lowers the filled states of the shell that it acts on and raises the empty ones, so these figures depend on its size.", "The shares of the highest filled and the lowest empty state are means over any states that are degenerate with them. Those within 0.3 eV can differ, since a flatter band nearby can outweigh that state.", "The rest of the states lies in shells that aren't named, such as most elements' outer s, or in no orbital, as between the atoms. At the lowest empty state it is so large that the named shells are a poor description. Most metals' empty p shells aren't projected on, so their neighbours' counts and shares take in part of that weight.", "The remaining notes are on the crystal's structure and ground state.", "In our tests on five chlorides and bromides, the gap in r²SCAN with a U was up to 1.5 eV too narrow. We have tested no fluoride, whose gap may be several eV too narrow.", "r²SCAN+U can choose the wrong magnetic order, or give one to a crystal that really has none."], "caution": "The crystal's structure or ground state is in some doubt; see the notes after the results.", "values": {"filled_shells": {"Ag 4d": {"electrons_per_atom": 10.0, "centre_eV": -0.65, "lower_mark_eV": -1.8, "upper_mark_eV": -0.1}, "Zn 3d": {"electrons_per_atom": 10.0, "centre_eV": -4.74, "lower_mark_eV": -6.3, "upper_mark_eV": -2.6}, "Cr 3d": {"electrons_per_atom": 3.9, "centre_eV": -2.76, "lower_mark_eV": -6.2, "upper_mark_eV": -0.8}, "F 2p": {"electrons_per_atom": 5.7, "centre_eV": -4.57, "lower_mark_eV": -6.2, "upper_mark_eV": -2.7}}, "shares_within_0.3_eV_of_the_valence_band_top_percent": {"Ag 4d": 81, "F 2p": 13, "Cr 3d": 4, "the rest": 1}, "shares_within_0.3_eV_of_the_conduction_band_bottom_percent": {"Cr 3d": 67, "F 2p": 16, "the rest": 17}, "shares_of_the_highest_filled_state_percent": {"Ag 4d": 70, "F 2p": 19, "Cr 3d": 9, "Zn 3d": 1, "the rest": 1}, "shares_of_the_lowest_empty_state_percent": {"F 2p": 2, "the rest": 98}, "other_spins_edge_below_the_valence_band_top_eV": 0.11, "other_spins_edge_above_the_conduction_band_bottom_eV": 0.09, "top_and_bottom_have_opposite_spins": false}, "structure": {"cell": {"a": 5.269, "c": 10.246}, "sites": [["Ag", "2b", 0, 0, 0], ["Zn", "2c", "1/3", "2/3", 0.25], ["Cr", "2d", "2/3", "1/3", 0.25], ["F", "12i", 0.0166, 0.3766, 0.647]], "relaxed_in": "r²SCAN+U (U = 1 eV on Cr)", "starting_structure": "a calculated one from the Alexandria database"}, "ground_state": {"method": "r²SCAN+U", "program": "our DFT code", "energy_above_hull_meV_per_atom": 23, "magnetic_order": "ferromagnetic", "kind_of_order_is_decided_in_this_method": false}, "notes_on_the_results": {"notes": ["The remaining notes are on the crystal's structure and ground state.", "The magnetic order is undecided, since the lowest states are too close to rank with confidence.", "The gap depends on the order: in r²SCAN+U and on the same k-points, another state, with opposed spins and no net moment, has a gap that is 0.10 eV wider."]}, "run_times": {"this_property": ["Our DFT code, r²SCAN+U single point with density of states (18 atoms, 108 k-points, 864-point k-mesh for the density of states, spin-polarised): 37 s on 16 vCPUs (AMD EPYC)."]}}